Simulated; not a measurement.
{"formula": "Ba2YSbO6", "space_group": "Fm-3m", "property": "infrared spectrum", "method": {"name": "r²SCAN, from the harmonic vibrations at Γ and the Born charges", "program": "dft", "known_error": "In our tests of r²SCAN on 200 measured infrared and Raman lines of 41 crystals, half of the frequencies were within 1.6% and nine in ten within 7%, soft ones worst, but no intensity was compared with a measurement."}, "notes": ["By symmetry, the optical modes are A1g + Eg + 2T2g, seen in Raman spectra alone; 4T1u, seen in infrared spectra alone; and T1g + T2u, seen in neither.", "The lines are at their harmonic, transverse frequencies. Stability away from Γ wasn't calculated. Intensities are areas, averaged over directions and for a mole of the formula as it's written. A relative one has the largest as 100, and is null where symmetry forbids the line. Only the main shares of the kinetic energy are given. A line with no motion named may still stretch bonds.", "The values leave out spin–orbit coupling.", "The remaining notes are on the crystal's structure and ground state.", "The gap in r²SCAN is typically 20 to 30% too narrow, by our tests."], "caution": "Some of these results are doubtful; see the notes after them.", "structure": {"cell": {"a": 8.434}, "sites": [["Ba", "8c", 0.25, 0.25, 0.25], ["Y", "4a", 0, 0, 0], ["Sb", "4b", 0.5, 0.5, 0.5], ["O", "24e", 0.2639, 0, 0]], "relaxed_in": "r²SCAN", "starting_structure": "a calculated one from the Materials Project"}, "values": {"infrared_active_lines": 4, "strongest_line_cm-1": 615, "its_intensity_km_per_mol": 3102, "total_intensity_km_per_mol": 8383, "highest_polar_longitudinal_frequency_cm-1": 715, "lines": [{"frequency_cm-1": 26, "symmetry": "T1g", "relative_intensity": null, "raman_active": false, "kinetic_energy": "O 100%"}, {"frequency_cm-1": 101, "symmetry": "T2g", "relative_intensity": null, "raman_active": true, "kinetic_energy": "Ba 99%"}, {"frequency_cm-1": 111, "symmetry": "T1u", "relative_intensity": 35, "raman_active": false, "kinetic_energy": "Ba 52%, O 23%, Sb 18%"}, {"frequency_cm-1": 231, "symmetry": "T1u", "relative_intensity": 75, "raman_active": false, "kinetic_energy": "Y 69%, O 28%"}, {"frequency_cm-1": 236, "symmetry": "T2u", "relative_intensity": null, "raman_active": false, "kinetic_energy": "O 100%"}, {"frequency_cm-1": 326, "symmetry": "T1u", "relative_intensity": 60, "raman_active": false, "kinetic_energy": "Sb 54%, O 38%"}, {"frequency_cm-1": 371, "symmetry": "T2g", "relative_intensity": null, "raman_active": true, "kinetic_energy": "O 99%"}, {"frequency_cm-1": 567, "symmetry": "Eg", "relative_intensity": null, "raman_active": true, "kinetic_energy": "O 100%", "motion": "stretches Sb–O"}, {"frequency_cm-1": 615, "symmetry": "T1u", "relative_intensity": 100, "raman_active": false, "kinetic_energy": "O 94%", "motion": "stretches Sb–O"}, {"frequency_cm-1": 760, "symmetry": "A1g", "relative_intensity": null, "raman_active": true, "kinetic_energy": "O 100%", "motion": "stretches Sb–O"}]}, "ground_state": {"method": "r²SCAN", "program": "dft", "energy_above_hull_meV_per_atom": 0, "magnetic_order": "none"}, "notes_on_the_results": {"notes": ["The Born charges, as means over directions and each element's atoms, are 2.72 for Ba, 4.22 for Y, 4.89 for Sb and −2.42 for O. A flat surface's strongest phonon polariton, at which the permittivity is −1, lies at 691 cm⁻¹.", "The lowest vibration at Γ, at 26 cm⁻¹, is too near zero to tell whether the crystal would distort."]}, "run_times": {"this_property": ["r²SCAN DFPT Γ-point phonons, permittivity and Born charges with their ground state (10 atoms, 4×4×4 k-mesh, 4×4×4 k-mesh for the density and further k-points of its own for the field's response): 40 s on 4 vCPUs (AMD EPYC)."]}}